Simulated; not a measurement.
{"formula": "Sr2ZnSbP", "space_group": "P2_1/m", "property": "self-trapping of a carrier as a small polaron", "of": {"carrier": "hole"}, "method": {"name": "r²SCAN+rVV10 supercell at one k-point, searched from several distortions in PBEsol, with the carrier's self-interaction avoided by taking its energy from an orbital of the distorted, neutral cell and its forces from a run with a twentieth of it", "program": "VASP 6.6.1, with our DFT code for the permittivities", "known_error": "In 34 cases in oxides and halides, of which only three were free holes, it agreed with measurement on whether a carrier traps itself."}, "notes": ["Only a few of the crystal's bonds and sites were distorted, so a trap elsewhere isn't ruled out.", "The values leave out spin–orbit coupling.", "The remaining notes are on the crystal's structure and ground state.", "Without spin–orbit coupling, a narrow gap in r²SCAN+rVV10 of a compound of Sb, Te, Hg or Tl can be too wide as well as too narrow."], "caution": "Some of these results are doubtful; see the notes after them.", "structure": {"cell": {"a": 7.528, "b": 4.423, "c": 9.309, "beta": 106.76}, "sites": [["Sr", "2e", 0.1894, 0.25, 0.3951], ["Sr", "2e", 0.2263, 0.25, 0.9698], ["Zn", "2e", 0.5143, 0.25, 0.7379], ["Sb", "2e", 0.6901, 0.25, 0.3018], ["P", "2e", 0.8259, 0.25, 0.8234]], "relaxed_in": "r²SCAN+rVV10", "starting_structure": "a calculated one from the Alexandria database"}, "values": {"trapping_energy_eV": 0.0}, "ground_state": {"method": "r²SCAN+rVV10", "program": "our DFT code", "energy_above_hull_meV_per_atom": 9, "magnetic_order": "none"}, "notes_on_the_results": {"notes": ["The supercell has 50 atoms, and its images lie 11.1 Å apart. In that cell, at one mean-value k-point, away from Γ, VASP relaxed two starting distortions with PBEsol, in which none bound the hole, and then the likeliest of them with r²SCAN+rVV10. In r²SCAN+rVV10, at that k-point, the undistorted cell's highest filled orbital is 38% on P, 34% on Sb, 15% on Zn and 12% on Sr, counting only what lies within spheres about the atoms.", "No self-trapped hole was found. From the likeliest starting structure it spread too far to count as localised in both functionals, even when the forces that it exerts on the atoms were artificially increased. So the trapping energy is given as 0. A large polaron, wider than the cell, isn't ruled out.", "A starting distortion around a single atom was calculated for P and Sb, and for no other element. The valence-band top is mixed with Zn's 3d levels, which r²SCAN+rVV10 puts too high. That favours a free hole, so a hole that would trap itself may have been missed."]}, "run_times": {"this_property": ["Our DFT code, r²SCAN single point, 2 runs (10 atoms): 16 s (36 k-points) and 20 s (140 k-points) on 4 vCPUs (AMD EPYC).", "Our DFT code, r²SCAN single point with band energies (10 atoms, 72 k-points, bands at 134 k-points): 14 s on 16 vCPUs (AMD EPYC).", "Our DFT code, r²SCAN single point with band energies, 2 runs (10 atoms, 72 k-points): 12 s (bands at 16 k-points) and 14 s (bands at 15 k-points) on 4 vCPUs (AMD EPYC).", "Our DFT code, r²SCAN DFPT Γ-point phonons, permittivity and Born charges with their ground state (10 atoms, 72 k-points, 216-point k-mesh for the density and further k-points of its own for the field's response): 2.6 min on 16 vCPUs (Intel Xeon).", "pydefect, finite-size charge corrections: 2 s on 4 vCPUs (AMD EPYC)."]}}